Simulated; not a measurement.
{"formula": "Ba2CaAl2P4", "space_group": "C2/m", "property": "relaxed structure and formation energy", "method": {"name": "r²SCAN+rVV10", "program": "dft", "known_error": "On compounds with a large volume per atom in our tests, it missed measured formation enthalpies by 0.06 eV per atom and volumes by 1.7% on average. Its competing phases and elements may have used any of our builds. Put on one zero, their energies agreed within 0.13 meV per atom in nine of ten, but about one magnetic run in fifty ended in another state."}, "notes": ["A learned potential took the relaxation's first steps, and DFT finished it. No distortion of lower symmetry was looked for, except any that an order of spins or orbitals brings, so the crystal may be unstable against one.", "The hull is built from a list of measured and predicted phases of these elements, in the same method. Most of those were relaxed by a learned potential and then loosely by DFT, which in a few left the potential's cell as it was.", "A label such as P1 counts that element's sites, in the structure's order.", "The formation energy is relative to bcc Ba, fcc Ca, fcc Al and black P (measured enthalpies usually start from red P or else from white P, which lies higher).", "Our list of phases has no other structure of this formula, so none was compared."], "caution": "Some of these results are doubtful; see the notes after them.", "values": {"formation_energy_eV_per_atom": -1.187, "energy_above_hull_meV_per_atom": 6, "cohesive_energy_eV_per_atom": 4.34, "band_gap_eV": 0.67, "gap_is_direct": false, "least_direct_gap_eV": 0.73, "density_g_per_cm3": 3.67, "volume_Å3_per_atom": 24.79, "magnetic_order": "none", "dimensions_of_bonding": 3, "is_polar": false, "nearest_neighbours_Å": {"Al–P": 2.3, "Ca–P": 2.87, "Ba–P": 3.23}, "neighbours": {"Ba": "7 P at 3.23 to 3.49 Å", "Ca": "6 P (4 at 2.87 and 2 at 3.10 Å) [CaP₆ octahedron, angles 85 to 95°]", "Al": "4 P (1 at 2.30, 2 at 2.46 and 1 at 2.48 Å) [AlP₄ tetrahedron, angles 102 to 116°]", "P1": "3 Al (2 at 2.46 and 1 at 2.48 Å), 1 Ca at 3.10 Å and 3 Ba (2 at 3.40 and 1 at 3.49 Å)", "P2": "1 Al at 2.30 Å, 2 Ca at 2.87 Å and 4 Ba (2 at 3.23 and 2 at 3.32 Å)"}, "shortest_distances_of_other_pairs_Å": {"Al–Al": 3.1, "Ca–Al": 3.38, "Ba–Ba": 3.67, "Ba–Al": 3.72, "Ba–Ca": 3.91}, "lowest_mixture_of_other_formulas": [{"formula": "Ba3Al2P4", "space_group": "Pnma", "share_of_atoms": 0.667, "formation_energy_eV_per_atom": -1.192, "structure_is_from": "the Materials Project"}, {"formula": "Ca3Al2P4", "space_group": "C2/c", "share_of_atoms": 0.333, "formation_energy_eV_per_atom": -1.194, "structure_is_from": "the Materials Project"}], "energy_above_that_mixture_meV_per_atom": 6}, "structure": {"cell": {"a": 15.568, "b": 4.015, "c": 7.581, "beta": 109.69}, "sites": [["Ba", "4i", 0.1233, 0, 0.5421], ["Ca", "2a", 0, 0, 0], ["Al", "4i", 0.329, 0, 0.0229], ["P", "4i", 0.2109, 0, 0.1747], ["P", "4i", 0.4723, 0, 0.2469]], "relaxed_in": "r²SCAN+rVV10", "before_relaxation": {"source": "a calculated one from the Alexandria database", "space_group": "C2/m", "cell": {"a": 15.71, "b": 4.051, "c": 7.622, "beta": 109.61}, "sites": [["Ba", "4i", 0.1242, 0, 0.5445], ["Ca", "2a", 0, 0, 0], ["Al", "4i", 0.3291, 0, 0.0234], ["P", "4i", 0.2107, 0, 0.1738], ["P", "4i", 0.4722, 0, 0.2473]]}}, "notes_on_the_results": {"notes": ["With a gap as narrow as this crystal's, r²SCAN+rVV10 can put the wrong valley lowest, as it does in Ge.", "Through its 7 P, Ba shares faces with 3 Ba and 1 Ca, edges with 4 Ba, 1 Ca and 3 Al, and corners with 6 Ca and 7 Al. Through its 6 P, Ca shares faces with 2 Ba, edges with 2 Ba, 2 Ca and 4 Al, and corners with 12 Ba and 2 Al. Through its 4 P, Al shares edges with 3 Ba, 2 Ca and 2 Al, and corners with 7 Ba, 1 Ca and 2 Al (Al–P–Al 110°).", "No moments survive from a start with parallel spins.", "The band gap is indirect, from a point near k = (0.93, 0.12, 0) to the zone-boundary point k = (1, 0, 0). At their nearest, the two edges' k-points lie 0.20 Å⁻¹ apart. The least direct gap lies at the zone-boundary point k = (1, 0, 0). Here k is in the reciprocal axes of the conventional cell.", "At its size, the gap in r²SCAN+rVV10 is typically 20 to 40% too narrow, by our tests, and can be under half the real one."]}, "run_times": {"relaxation_and_ground_state": ["The learned potential PET-MAD, first guess at the structure, which DFT may not use (9 atoms): 20 s on 4 vCPUs (AMD EPYC).", "r²SCAN+rVV10 single point (9 atoms, 48 k-points, spin-polarised): 16 s on 4 vCPUs (AMD EPYC).", "r²SCAN+rVV10 single point (9 atoms, 200 k-points): 7 s on 16 vCPUs (AMD EPYC).", "r²SCAN+rVV10 relaxation (9 atoms, 80 k-points, 6 steps): 13 s on 16 vCPUs (AMD EPYC).", "r²SCAN+rVV10 single point with band energies, 2 runs (9 atoms, 108 k-points): 7 s (bands at 37 k-points) and 9 s (bands at 179 k-points) on 16 vCPUs (AMD EPYC).", "r²SCAN+rVV10 single point with band energies (9 atoms, 108 k-points, bands at 32 k-points): 12 s on 4 vCPUs (AMD EPYC).", "Together these used 13 vCPU-minutes."]}}